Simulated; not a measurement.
{"formula": "Ca2Ni4GaSn3", "space_group": "P-4m2", "property": "plasma frequency and Fermi velocity", "method": {"name": "r²SCAN", "program": "The DFT code and BoltzTraP2 26.3.1", "known_error": "In our tests on 28 metals, its plasma frequencies missed the measured ones by 13% in the median and were mostly too high, most of all in the magnets Fe and FeSn, at 1.7 and 2.6 times the measured."}, "notes": ["BoltzTraP2 interpolated the bands from 276 irreducible k-points. The sums over the Fermi surface are at 300 K, without spin–orbit coupling. The plasma frequency is Drude's, unscreened. All electrons are taken to have one mean free path λ, which isn't calculated. Correlations that make electrons heavier are left out."], "structure": {"cell": {"a": 4.312, "c": 10.165}, "sites": [["Ca", "2g", 0, 0.5, 0.2491], ["Ni", "1a", 0, 0, 0], ["Ni", "1b", 0.5, 0.5, 0], ["Ni", "2g", 0, 0.5, 0.6239], ["Ga", "1c", 0.5, 0.5, 0.5], ["Sn", "1d", 0, 0, 0.5], ["Sn", "2g", 0, 0.5, 0.8711]], "relaxed_in": "r²SCAN", "starting_structure": "a calculated one from the Alexandria database"}, "values": {"plasma_frequency_eV": 4.62, "rms_fermi_velocity_1e5_m_per_s": 5.07, "resistivity_times_mean_free_path_1e-16_ohm_m2": 12.0, "lowest_plasma_frequency_eV": 3.68, "highest_plasma_frequency_eV": 5.02, "resistivity_times_mean_free_path_along_best_axis_1e-16_ohm_m2": 9.91, "resistivity_times_mean_free_path_along_worst_axis_1e-16_ohm_m2": 21.2}, "ground_state": {"method": "r²SCAN", "program": "dft", "energy_above_hull_meV_per_atom": 58, "magnetic_order": "none"}, "notes_on_the_results": {"notes": ["The plasma frequency is 5.02 eV in the ab plane and 3.68 along c, with a root mean square of 4.62. On their own k-mesh, these sums have 0.60 states per eV and atom at the Fermi level.", "The resistivity times λ is 9.91 × 10⁻¹⁶ Ω m² in the ab plane and 21.2 along c, with a harmonic mean of 12.0."]}, "run_times": {"this_property": ["r²SCAN single point with band energies (10 atoms, 256 k-points, bands at 50 k-points): 53 s on 4 vCPUs (Intel Xeon).", "r²SCAN single point with band energies, 4 runs (10 atoms, 256 k-points): from 13 s (bands at 276 k-points) to 31 s (bands at 320 k-points) on 16 vCPUs (AMD EPYC), summing to 88 s.", "BoltzTraP2, band interpolation and Boltzmann transport, 3 runs (10 atoms, 8 bands): from 7 s (50 irreducible k-points) to 7 s (276 irreducible k-points) on 4 vCPUs (Intel Xeon), summing to 21 s.", "Together these used 28 vCPU-minutes."]}}